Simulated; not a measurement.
{"formula": "Cs3Sb2I9", "space_group": "P6_3/mmc", "property": "refractive index and optical absorption", "method": {"name": "r²SCAN+rVV10 by independent particles, moved to HSE06's gap, without excitons, local fields, phonons or spin–orbit coupling", "program": "dft", "known_error": "In our tests on 54 crystals with direct gaps over 1.2 eV, it missed the refractive index measured below the gap by 3% on average, while Abbe numbers were about a quarter too high, and absorption near the edge was often only half the measured."}, "notes": ["If p, d or f levels of Sb and I form a band edge, spin–orbit coupling mixes them, which can brighten a weak or forbidden transition, though not one that parity forbids.", "The onsets share the error of HSE06's gap. In our tests on 31 oxides and halides of Zn, Cd, Ga, In, Ge, Sn or Sb, HSE06's gap was nearly always narrower than the measured one, by 0.55 eV on average.", "The remaining notes are on the crystal's structure and ground state.", "The gap of a halide in r²SCAN+rVV10 is typically 25 to 35% too narrow, by our tests.", "With spin–orbit coupling a gap in r²SCAN+rVV10 is usually too narrow, so it needn't be nearer the real one than the gap without."], "caution": "Some of these results are doubtful; see the notes after them.", "structure": {"cell": {"a": 8.324, "c": 20.872}, "sites": [["Cs", "2b", 0, 0, 0.25], ["Cs", "4f", "1/3", "2/3", 0.0791], ["Sb", "4f", "1/3", "2/3", 0.6559], ["I", "6h", 0.493, 0.986, 0.25], ["I", "12k", 0.1646, 0.3292, 0.5813]], "relaxed_in": "r²SCAN+rVV10", "starting_structure": "a calculated one from the Materials Project"}, "values": {"refractive_index_at_long_wavelengths": 2.31, "electronic_permittivity": 5.33, "refractive_index_at_589_nm": 2.57, "refractive_index_at_589_nm_by_polarisation": {"across c": 2.57, "along c": 2.56}, "birefringence_at_long_wavelengths": 0.018, "birefringence_at_589_nm": 0.019, "abbe_number": null, "onset_of_direct_absorption_at_1_per_μm_eV": 2.46, "onset_above_band_gap_eV": 0.37, "onset_of_direct_absorption_at_10_per_μm_eV": 3.06, "direct_absorption_at_589_nm_per_μm": 0, "efficiency_of_an_ideal_solar_cell_0.5_μm_thick_by_direct_absorption_percent": 11.4}, "ground_state": {"method": "r²SCAN+rVV10", "program": "dft", "energy_above_hull_meV_per_atom": 0, "magnetic_order": "none"}, "notes_on_the_results": {"notes": ["Every transition is moved up by 0.37 eV, which makes the least direct gap 2.35 eV, as in HSE06. The band gap in HSE06 is 2.08 eV, and without phonons nothing is absorbed between the two.", "The transition across r²SCAN+rVV10's least direct gap, at M, is forbidden or nearly so: its Kane energy 2|p|²/m is under 0.01 eV. The first transition at that point whose mean Kane energy is 1 eV or more lies 0.28 eV higher.", "The polarisations' onsets lie close together: their spread, from where one reaches 1 per μm to where all do, is 0.01 eV.", "Up to 9 eV, the mean ε₂, smoothed by 0.1 eV, has peaks of 7.4 at 3.5 eV, 7.9 at 4.6 eV and 6.1 at 7.1 eV.", "The mean index rises by 0.3886 from 656 to 486 nm, for an Abbe number of 4.0, which doesn't count, since the crystal absorbs at or near those wavelengths.", "Sunlight (AM1.5G) offers 12.8 mA/cm² above the band gap of 2.08 eV, of which a film 500 nm thick on a mirror, with no reflection at its front, absorbs 7.0 by direct transitions. With only the radiative loss of a perfect absorber with that gap, a film's efficiency would be 11.4%.", "Spin–orbit coupling, which is left out, narrows the least direct gap by 0.14 eV, and may move the onsets by as much.", "The remaining notes are on the crystal's structure and ground state.", "The ground state's band edges weren't searched for again with spin–orbit coupling, so its gap with that may be too wide."]}, "run_times": {"this_property": ["HSE06 single point with band energies (28 atoms, 9 k-points, bands at 6 k-points): 2.0 min on 32 vCPUs (Intel Xeon).", "r²SCAN+rVV10 single point with independent-particle optics (28 atoms, 32 k-points, 414 bands, k·p interpolation between the k-points): 79 s on 16 vCPUs (AMD EPYC).", "r²SCAN+rVV10 single point with independent-particle optics (28 atoms, 32 k-points, 1 k-point for the optics, 64 empty bands): 49 s on 16 vCPUs (AMD EPYC).", "Together these used 99 vCPU-minutes."]}}